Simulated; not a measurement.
{"formula": "Sr2Zr3O8", "space_group": "C2/m", "property": "point defect", "of": {"defect": "Nb on Zr's site", "site": ["Zr", "4h", 0, 0.2631, 0.5]}, "method": {"name": "DD-RSH-CAM supercell at one k-point, with the atoms held where r²SCAN left them after a search in PBEsol, and corrected for its size", "program": "VASP 6.6.1, with our DFT code for the band gap and the permittivities, and pydefect 0.10.1 for the correction", "known_error": "Seventeen donors' levels were 0.19 eV from measured ones on average, but the six deeper than 0.1 eV were 0.4 off and the worst 1.7."}, "notes": ["VASP then ran DD-RSH-CAM on five of the defect's structures and on the perfect cell, with the atoms held. Those are the states that were stable in r²SCAN or might become so, with any other spin that lay lowest in PBEsol but that neither of the two could hold, and the hybrid hasn't tested any other charge. The valence-band top is the perfect cell's highest level, moved by r²SCAN's step from its k-point to the true top, and the gap of 7.2 eV is DD-RSH-CAM's by our DFT code. DD-RSH-CAM's share of exact exchange falls from 100% at short range to 27% at long range, which is the inverse of the crystal's electronic permittivity, and is half way between at 0.3 Å. Where a band edge is made of d levels whose shell isn't full, DD-RSH-CAM's gap can be far too wide: by 1 to 3 eV in the monoxides from MnO to NiO (Liu et al., 2020, J. Phys.: Condens. Matter 32, 015502). In our tests it is 0.7 eV too wide in TiO₂, whose shell is empty, and in LiCoO₂, whose cobalt has no moment, it is 6.5 eV where HSE06 gives 4.2.", "Each charge's spin was chosen at a k-point that splits degenerate levels, and in PBEsol unless another came close there, so a higher one may be the true one. Only the nearest neighbours are listed, so longer bonds may be left out.", "The remaining notes are on the crystal's structure and ground state.", "The gap in r²SCAN is typically 20 to 30% too narrow, by our tests."], "caution": "Some of these results are doubtful; see the notes after them.", "structure": {"cell": {"a": 11.857, "b": 6.581, "c": 5.492, "beta": 110.93}, "sites": [["Sr", "4i", 0.2801, 0, 0.842], ["Zr", "2a", 0, 0, 0], ["Zr", "4h", 0, 0.2631, 0.5], ["O", "4i", 0.0966, 0, 0.4079], ["O", "4i", 0.3972, 0, 0.5465], ["O", "8j", 0.1037, 0.2163, 0.8916]], "relaxed_in": "r²SCAN", "starting_structure": "a guess, made by putting other elements into a structure that a learned potential had relaxed, and scaling its cell"}, "values": {"host_band_gap_eV": 7.19, "stable_charges": null, "transition_levels": [{"charges": "+1/0", "above_valence_band_eV": 4.95, "below_conduction_band_eV": 2.24}, {"charges": "0/-1", "above_valence_band_eV": 5.83, "below_conduction_band_eV": 1.37}, {"charges": "-1/-2", "above_valence_band_eV": null, "below_conduction_band_eV": null}]}, "ground_state": {"method": "r²SCAN", "program": "our DFT code", "energy_above_hull_meV_per_atom": 62, "magnetic_order": "none"}, "notes_on_the_results": {"notes": ["Charges from +1 to −3 were calculated, in a supercell of 65 atoms whose images lie 10.0 Å apart. There, at one mean-value k-point, away from Γ, VASP relaxed 20 defect structures with PBEsol, and then, with r²SCAN, the best at each charge that the defect held. A relaxation stops, often at its first step in the second functional, once it is predicted to gain under 4 meV more in the first or 8 meV in the second, and that gain is counted. One that runs out of steps may have up to 50 meV left. The size correction (after Kumagai and Oba) uses a static permittivity of 9.8 to 19.8 by axis. Of two sites it is on the one that is lowest at a charge of +1, by 0.05 eV in PBEsol. Its other charges were started only there, and on another site its levels may differ.", "The study in r²SCAN has these doubts. At a charge of −2, but for the move of the conduction-band bottom to HSE06's, electrons are bound hardly more deeply than in the perfect crystal, if at all, and may lie on the host. So that charge isn't counted. Whether a charge more negative than −1 is stable isn't known, since that turns on an energy that this method can't give. The hybrid ran only on its structures, so a level beside a charge of −2 isn't settled here either.", "As the Fermi level rises through the gap, the defect's charge seems to go from +1 to 0, then −1, then −2. (+1/0) lies 4.95 eV above the valence-band top and 2.24 eV below the conduction-band bottom. (0/−1) lies 5.83 eV above the valence-band top and 1.37 eV below the conduction-band bottom. (−1/−2) isn't settled, and came out 6.98 eV above the valence-band top and 0.21 eV below the conduction-band bottom.", "Counting from the valence-band top, the study from r²SCAN's energies, in HSE06's gap of 5.5 eV, has (+1/0) at 4.17 eV; (0/−1) at 4.75 eV; (−1/−2) at 5.45 eV. That puts (+1/0) 1.33 eV, (0/−1) 0.75 eV and (−1/−2) 0.05 eV below HSE06's conduction-band bottom. Not all of that study's levels are settled.", "At a charge of +1, it has 6 O at 1.95 to 2.17 Å, where Zr had 6 O at 2.05 to 2.23 Å. At a charge of 0, with one unpaired electron and 86% of the atoms' spin on one Nb, it has 6 O at 2.00 to 2.28 Å, where Zr had 6 O at 2.05 to 2.23 Å. At a charge of −1, with two unpaired electrons and 90% of the atoms' spin on one Nb, it has 6 O at 2.10 to 2.31 Å, where Zr had 6 O at 2.05 to 2.23 Å. At a charge of −2, with one unpaired electron and 79% of the atoms' spin on one Nb, it has 6 O at 2.09 to 2.33 Å, where Zr had 6 O at 2.05 to 2.23 Å.", "At a charge of −3, DD-RSH-CAM leaves a force of 0.7 eV/Å, net of any in the perfect cell, on an atom of a localised state that misses being stable by 0.20 eV, so that state might gain up to some tenths of an eV by relaxing.", "Where Nb has a partly filled d or f shell, its levels are less sure, since its structures and spins come from semilocal functionals, and a hybrid too can misplace such a shell. That near the conduction-band bottom, and at so high a charge, (−1/−2) may not lie in the gap at all, given the error of the correction for the cell's size."]}, "run_times": {"this_property": ["Our DFT code, r²SCAN DFPT permittivity and Born charges with their ground state (13 atoms, 48 k-points, further k-points of its own for the field's response): 11 s on 16 vCPUs (AMD EPYC).", "Our DFT code, RPA@r²SCAN dielectric matrix at one q-point with its ground state (13 atoms, 4 k-points, 835 empty bands, 150 eV screening cutoff): 17 s on 16 vCPUs (AMD EPYC).", "Our DFT code, DD-RSH-CAM single point (13 atoms, 30 k-points): 34 s on 16 vCPUs (AMD EPYC).", "Our DFT code, DD-RSH-CAM's screened stand-in single point with band energies (13 atoms, 30 k-points, bands at 6 k-points): 64 s on 16 vCPUs (AMD EPYC).", "Our DFT code, r²SCAN single point (13 atoms, 48 k-points): 6 s on 4 vCPUs (AMD EPYC).", "Our DFT code, HSE06 single point with band energies (13 atoms, 30 k-points, bands at 6 k-points): 82 s on 16 vCPUs (AMD EPYC).", "Our DFT code, r²SCAN single point with band energies (13 atoms, 100 k-points, bands at 4 k-points): 10 s on 4 vCPUs (AMD EPYC).", "Our DFT code, r²SCAN DFPT Γ-point phonons, permittivity and Born charges with their ground state (13 atoms, 48 k-points, further k-points of its own for the field's response): 20 s on 16 vCPUs (AMD EPYC).", "pydefect, finite-size charge corrections, 26 runs: 2 to 3 s each on 4 vCPUs (AMD EPYC), summing to 62 s.", "Its runs, timed or not, include those on the perfect crystal, and the semilocal search for the defect's structures."]}}